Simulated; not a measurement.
{"formula": "Li2HfTeO6", "space_group": "R3", "property": "spin–orbit splittings at the band edges", "method": {"name": "r²SCAN with spin–orbit coupling", "program": "dft", "known_error": "In our tests on 11 semiconductors with no atom heavier than tellurium, r²SCAN's split-off energies were typically 5% under the measured ones (in Carrier and Wei, arXiv:cond-mat/0403409), while its gaps are usually too narrow, and its spin splittings have had only one test against measurement (Sakano et al., arXiv:1205.3005)."}, "notes": ["The bands, and so the gap, were made self-consistent with spin–orbit coupling, with no atom moved.", "Coordinates of k are in the reciprocal axes of the conventional cell.", "The remaining notes are on the crystal's structure and ground state.", "The gap in r²SCAN is typically 20 to 30% too narrow, by our tests."], "structure": {"cell": {"a": 5.154, "c": 13.817}, "sites": [["Li", "3a", 0, 0, 0], ["Li", "3a", 0, 0, 0.4906], ["Hf", "3a", 0, 0, 0.2147], ["Te", "3a", 0, 0, 0.7109], ["O", "9b", 0.0045, 0.3751, 0.4521], ["O", "9b", 0.0482, 0.689, 0.292]], "relaxed_in": "r²SCAN", "starting_structure": "a calculated one, made by putting other elements into a structure from the Materials Project or the Crystallography Open Database and relaxing it with the learned potential PET-OMat"}, "values": {"r²SCAN_gap_without_the_coupling_eV": 3.96, "r²SCAN_gap_with_the_coupling_eV": 3.96, "valence_top_at": "near k = (0.24, 0.09, 0.32)", "conduction_bottom_at": "zone-boundary point k = (0, 0.5, 1)", "valence_spin_splitting_meV": 6, "conduction_spin_splitting_meV": 0, "conduction_spin_splitting_coefficient_α_eV_Å": "under 0.05"}, "measured": ["Measured: band gap 3.98 eV (powder)."], "ground_state": {"method": "r²SCAN", "program": "dft", "energy_above_hull_meV_per_atom": 0, "magnetic_order": "none"}, "notes_on_the_results": {"notes": ["Without the coupling, neither edge is a threefold level that lies clear of the other bands, so no split-off energy is given.", "Spins at the valence edge: the band's two branches lie 6.2 meV apart. The edge is a valley away from the k-points at which time reversal makes them meet, so it has no linear coefficient. Of such points the band comes nearest to the edge at the zone-boundary point k = (0.5, 0, 0.5), 18 meV lower, near which its branches part by 2αk, with α of 0.08 eV Å roughly along [1 −3 −1], under 0.05 along [0 2 −1], and next to nothing at right angles to both.", "Spins at the conduction edge: the band's two branches lie within 1 meV of each other. Near the zone-boundary point k = (0, 0.5, 1) they have no splitting that is linear in k, or one with a coefficient under 0.05 eV Å. The fit gives about 0.048, which is too small to be resolved here."]}, "run_times": {"this_property": ["r²SCAN+SOC single point with band energies (10 atoms, 98 k-points, with a search for the band edges over many further k-points): 11 s on 16 vCPUs (AMD EPYC)."]}}